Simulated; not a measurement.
{"title": "The residual resistivity of Cu (fcc) with Zn on sites of Cu, 25.0 for each 100 of all its sites", "composition, at.%": {"Cu": 75.0, "Zn": 25.0}, "the perfect crystal": "Cu (fcc), Fm-3m (225)", "series": ["The residual resistivity of Cu (fcc) with Zn on sites of Cu", "The residual resistivity of Cu (fcc) with defects, about 25 for each 100 of all the crystal's sites", "The residual resistivity of metals with Zn on sites of the host, about 25 for each 100 of all the crystal's sites"], "method": "The Kubo–Greenwood formula, summed by our own script on the levels and velocities of plane-wave PAW DFT in VASP 6.6.1, in r²SCAN, PBEsol and LDA, all on structures that PBEsol relaxed at 400 eV on 2×2×2 k-points. Each method has one self-consistent run on each cell, on 8 other inequivalent k-points, at 400 eV, with a Gaussian smearing of 0.1 eV and the PBE PAW datasets Cu and Zn. The runs have no spin, and no moments were tried. A periodic cell conducts perfectly by itself, so each one's conductivity, as a mean over directions, was summed with an added scattering rate η of 0.1 to 0.5 eV (a Lorentzian's half width), and fitted to 1/(ρ + aη) + cη. The result is the cells' mean ρ, and the extrapolation is our own. The atoms are at rest, so it leaves out phonons, as well as grain boundaries, surfaces, spin–orbit coupling and localisation beyond the cell.", "structures found by": "Three supercells of different shapes each had 208 Cu sites. In each, 52 random Cu atoms were replaced by Zn. Each cell was shaken and relaxed on the learned potential PET-MAD, and PBEsol then relaxed its atoms and its cell. The disorder is frozen in, and wasn't annealed. We didn't calculate whether the crystal would hold so much, or would hold it in this form, so a real film may instead have other defects, clusters or a second phase.", "our tests": "We compared about 680 of our results with about 3 defects for each 100 sites, in PBEsol, with the dilute limit by another method and program, which they needn't match exactly. In hosts with ample carriers, about 530 defects with no spin gave a median of 0.99 times that limit, with four fifths between 0.78 and 1.22 times, and all between 0.3 and 2.5. Another 70 weak scatterers, whose limit is under 5 µΩ·cm, gave 0.8 to 2.3 times, and 34 that were run with spin 0.2 to 1.9. In semimetals and other hosts with few carriers, 46 gave 0.1 to 3.3 times. That leaves out the cases that we call unresolved and ten whose guests lay in another place, and no larger amount was compared. The functionals share these errors, so their spread is no bound on them.", "lab check": "This method narrowly passed its lab check on crystals. r²SCAN (or PBEsol, for three with moments) was off by a factor of 1.32 on average, where our limit for passing is 1.35, against the measured residual resistivities of 21 crystals with 2 to 26% of vacancies or solutes. It gave 0.6 to 1.3 times the measured value, but 3.5 times for one nitride whose perfect crystal is unstable. It put in the right order all ten pairs that differ only in amount, and whose measured values differ by over 20%. None had interstitials or exchanged atoms, and none was of NiAl, TiN, Ru, Mo, Rh or Ir.", "results": {"r²SCAN": {"the residual resistivity, in µΩ·cm": 4.2, "the same from each cell alone, µΩ·cm": [5.0, 3.7, 3.9], "the same from η of 0.2 to 0.6 eV, µΩ·cm": 4.5, "the same for the perfect crystal, which should give zero, µΩ·cm": 0.0, "states at the Fermi level, per eV and atom": 0.28, "the perfect crystal's states there": 0.29}, "PBEsol": {"the residual resistivity, in µΩ·cm": 4.1, "the same from each cell alone, µΩ·cm": [4.9, 3.7, 3.8], "the same from η of 0.2 to 0.6 eV, µΩ·cm": 4.4, "the same for the perfect crystal, which should give zero, µΩ·cm": 0.0, "states at the Fermi level, per eV and atom": 0.3, "the perfect crystal's states there": 0.31}, "LDA": {"the residual resistivity, in µΩ·cm": 4.1, "the same from each cell alone, µΩ·cm": [4.9, 3.6, 3.7], "the same from η of 0.2 to 0.6 eV, µΩ·cm": 4.4, "the same for the perfect crystal, which should give zero, µΩ·cm": 0.0, "states at the Fermi level, per eV and atom": 0.3, "the perfect crystal's states there": 0.31}}, "the methods' range, as % of their mean": 2, "the resistivity over the number of defects for each 100 of all the sites, µΩ·cm": {"r²SCAN": 0.17, "PBEsol": 0.16, "LDA": 0.16}, "each element's rough share of the states at the Fermi level within the atoms' spheres, in r²SCAN, %": {"Cu": 83, "Zn": 17}, "the relaxed cells, in PBEsol": {"density, g/cm³": 9.0, "the perfect crystal's density, g/cm³": 9.37, "swelling over the perfect crystal with as many sites, % by volume (unsure by 0.5 points or more)": 4.8, "the largest principal strain of any cell against the perfect crystal, at equal volumes, % (unsure by up to 2 points)": 0.5, "rms move of the atoms from their sites, Å": 0.04, "shortest and typical distance from an atom of the first element to the nearest of the second, Å": {"Zn–Zn": [2.54, 2.59], "Zn–Cu": [2.48, 2.52], "Cu–Cu": [2.49, 2.52]}}, "the first cell": {"vectors, Å": [[3.602, -9.069, 9.071], [3.586, -7.248, -10.872], [12.571, 5.435, 0.008]], "atoms, Å": [["Cu", 16.16, -3.61, -9.05], ["Cu", 16.15, -5.39, -7.23], ["Cu", 14.37, -10.91, -3.63], ["Cu", 16.16, -9.1, -3.61], ["Cu", 14.37, -12.68, -1.8], ["Cu", 16.16, -10.91, -1.8], ["Cu", 17.96, -9.11, -1.79], ["Cu", 10.79, -5.39, -9.06], ["Cu", 12.56, -3.59, -9.05], ["Cu", 14.38, -1.83, -9.04], ["Cu", 8.98, -9.09, -7.26], ["Cu", 12.59, -5.4, -7.25], ["Cu", 14.36, -3.6, -7.24], ["Cu", 8.98, -10.91, -5.45], ["Cu", 12.59, -7.26, -5.44], ["Cu", 14.36, -5.41, -5.46], ["Cu", 16.15, -3.62, -5.44], ["Cu", 8.97, -12.7, -3.62], ["Cu", 10.81, -10.91, -3.63], ["Cu", 12.57, -9.09, -3.64], ["Cu", 14.37, -7.28, -3.62], ["Cu", 16.15, -5.43, -3.65], ["Cu", 8.97, -14.53, -1.8], ["Cu", 12.58, -10.9, -1.81], ["Cu", 14.36, -10.89, 0.02], ["Cu", 17.96, -7.31, 0.03], ["Cu", 5.37, -7.26, -9.04], ["Cu", 8.99, -3.61, -9.05], ["Cu", 5.37, -9.06, -7.25], ["Cu", 7.18, -7.28, -7.24], ["Cu", 9.0, -5.41, -7.28], ["Cu", 10.78, -3.6, -7.25], ["Cu", 12.57, -1.83, -7.22], ["Cu", 14.38, -0.03, -7.23], ["Cu", 5.39, -10.86, -5.45], ["Cu", 7.19, -9.1, -5.48], ["Cu", 8.99, -7.26, -5.48], ["Cu", 12.57, -3.61, -5.45], ["Cu", 14.36, -1.82, -5.44], ["Cu", 7.19, -10.88, -3.64], ["Cu", 10.79, -7.28, -3.64], ["Cu", 14.37, -3.62, -3.65], ["Cu", 7.19, -12.74, -1.79], ["Cu", 10.81, -9.09, -1.82], ["Cu", 12.57, -7.3, -1.83], ["Cu", 14.38, -5.46, -1.81], ["Cu", 7.18, -14.53, 0.01], ["Cu", 8.98, -12.73, 0.02], ["Cu", 10.81, -10.88, 0.01], ["Cu", 12.57, -9.09, 0.03], ["Cu", 14.38, -7.31, 0.01], ["Cu", 16.17, -5.47, 0.02], ["Cu", 12.59, -10.87, 1.82], ["Cu", 14.36, -9.08, 1.84], ["Cu", 16.17, -7.31, 1.84], ["Cu", 3.59, -7.26, -7.25], ["Cu", 5.35, -5.45, -7.25], ["Cu", 7.19, -3.6, -7.27], ["Cu", 5.37, -7.27, -5.48], ["Cu", 8.99, -3.6, -5.46], ["Cu", 10.77, -1.78, -5.46], ["Cu", 12.58, -0.01, -5.43], ["Cu", 5.38, -9.07, -3.67], ["Cu", 8.98, -5.44, -3.66], ["Cu", 12.57, -1.8, -3.66], ["Cu", 14.35, 0.01, -3.65], ["Cu", 5.39, -10.91, -1.82], ["Cu", 8.97, -7.29, -1.82], ["Cu", 12.56, -3.65, -1.82], ["Cu", 10.8, -7.28, 0.01], ["Cu", 7.18, -12.73, 1.83], ["Cu", 10.8, -9.07, 1.85], ["Cu", 12.58, -7.3, 1.85], ["Cu", 16.16, -3.62, 1.84], ["Cu", 12.59, -9.06, 3.66], ["Cu", 14.37, -7.29, 3.66], ["Cu", 3.56, -5.46, -5.46], ["Cu", 5.37, -3.62, -5.45], ["Cu", 3.57, -7.25, -3.66], ["Cu", 7.2, -3.62, -3.63], ["Cu", 8.98, -1.79, -3.62], ["Cu", 10.79, 0.02, -3.64], ["Cu", 12.58, 1.8, -3.62], ["Cu", 8.98, -3.59, -1.82], ["Cu", 12.59, 0.04, -1.82], ["Cu", 5.36, -9.06, 0.03], ["Cu", 8.99, -5.45, 0.04], ["Cu", 12.56, -1.81, 0.01], ["Cu", 7.18, -9.08, 1.83], ["Cu", 9.0, -7.27, 1.85], ["Cu", 14.35, -1.8, 1.84], ["Cu", 7.17, -10.86, 3.65], ["Cu", 8.98, -9.07, 3.65], ["Cu", 10.78, -7.29, 3.68], ["Cu", 12.58, -5.47, 3.67], ["Cu", 14.37, -3.65, 3.66], ["Cu", 12.58, -7.25, 5.45], ["Cu", 14.35, -5.45, 5.47], ["Cu", 17.96, -7.28, 3.62], ["Cu", 5.38, -1.79, -3.61], ["Cu", 7.16, 0.02, -3.61], ["Cu", 3.56, -5.4, -1.82], ["Cu", 7.18, -1.79, -1.81], ["Cu", 12.59, 3.64, -1.78], ["Cu", 3.58, -7.23, 0.02], ["Cu", 5.38, -5.41, 0.03], ["Cu", 7.21, -3.61, 0.03], ["Cu", 8.97, -1.79, 0.01], ["Cu", 10.79, 0.04, 0.0], ["Cu", 12.57, 1.86, 0.03], ["Cu", 5.37, -7.24, 1.83], ["Cu", 7.19, -5.41, 1.84], ["Cu", 8.98, -3.63, 1.85], ["Cu", 10.78, -1.82, 1.83], ["Cu", 5.39, -9.05, 3.65], ["Cu", 8.98, -5.44, 3.67], ["Cu", 10.77, -3.65, 3.67], ["Cu", 14.36, 0.03, 3.65], ["Cu", 5.39, -10.85, 5.47], ["Cu", 7.2, -9.07, 5.46], ["Cu", 8.99, -7.25, 5.46], ["Cu", 10.79, -5.46, 5.45], ["Cu", 12.58, -3.66, 5.48], ["Cu", 14.36, -1.82, 5.47], ["Cu", 10.78, -7.22, 7.26], ["Cu", 12.56, -5.44, 7.27], ["Cu", 14.36, -3.64, 7.29], ["Cu", 1.77, -3.58, -1.81], ["Cu", 3.58, -1.78, -1.79], ["Cu", 5.37, 0.02, -1.82], ["Cu", 8.99, 1.86, 0.02], ["Cu", 10.78, 3.65, 0.02], ["Cu", 3.59, -5.41, 1.83], ["Cu", 5.4, -3.63, 1.85], ["Cu", 7.21, -1.84, 1.83], ["Cu", 10.78, 1.88, 1.83], ["Cu", 5.4, -5.42, 3.63], ["Cu", 7.2, -3.65, 3.63], ["Cu", 9.03, -1.84, 3.63], ["Cu", 10.77, 0.02, 3.66], ["Cu", 7.2, -5.43, 5.46], ["Cu", 9.01, -3.67, 5.45], ["Cu", 10.77, -1.84, 5.46], ["Cu", 5.42, -9.07, 7.29], ["Cu", 7.22, -7.27, 7.27], ["Cu", 9.0, -5.45, 7.25], ["Cu", 1.78, -1.78, 0.02], ["Cu", 3.58, 0.01, 0.01], ["Cu", 5.4, 1.82, 0.01], ["Cu", 1.78, -3.59, 1.85], ["Cu", 3.58, -1.8, 1.84], ["Cu", 5.38, 0.0, 1.84], ["Cu", 3.59, -3.63, 3.62], ["Cu", 3.6, -5.43, 5.43], ["Cu", 3.6, -7.27, 7.29], ["Cu", 3.59, -7.25, -10.86], ["Zn", 16.14, -7.22, -5.41], ["Zn", 18.02, -7.27, -3.61], ["Zn", 10.77, -7.26, -7.29], ["Zn", 10.83, -9.12, -5.47], ["Zn", 10.81, -12.72, -1.82], ["Zn", 14.33, -9.12, -1.83], ["Zn", 16.16, -7.24, -1.8], ["Zn", 16.19, -9.13, 0.06], ["Zn", 7.17, -5.47, -9.03], ["Zn", 10.77, -5.44, -5.47], ["Zn", 9.02, -9.09, -3.67], ["Zn", 12.64, -5.47, -3.63], ["Zn", 9.01, -10.93, -1.82], ["Zn", 16.18, -3.69, -1.84], ["Zn", 7.2, -5.4, -5.52], ["Zn", 7.19, -7.27, -3.7], ["Zn", 10.75, -3.57, -3.66], ["Zn", 7.13, -9.08, -1.82], ["Zn", 10.71, -5.5, -1.82], ["Zn", 14.34, -1.79, -1.87], ["Zn", 7.14, -10.94, 0.0], ["Zn", 9.05, -9.04, 0.03], ["Zn", 12.59, -5.53, -0.03], ["Zn", 14.39, -3.62, 0.02], ["Zn", 8.98, -10.91, 1.85], ["Zn", 14.39, -5.52, 1.86], ["Zn", 16.17, -5.48, 3.7], ["Zn", 7.21, -1.8, -5.4], ["Zn", 5.34, -5.43, -3.69], ["Zn", 5.32, -7.22, -1.79], ["Zn", 7.25, -5.4, -1.79], ["Zn", 10.81, -1.75, -1.81], ["Zn", 7.18, -7.23, 0.09], ["Zn", 10.73, -3.6, 0.02], ["Zn", 14.34, 0.01, 0.02], ["Zn", 5.37, -10.89, 1.84], ["Zn", 10.75, -5.51, 1.89], ["Zn", 12.57, -3.63, 1.87], ["Zn", 16.14, -3.64, 5.52], ["Zn", 3.52, -3.58, -3.65], ["Zn", 5.41, -3.59, -1.81], ["Zn", 8.96, 0.03, -1.84], ["Zn", 10.8, 1.87, -1.8], ["Zn", 12.53, 0.05, 1.84], ["Zn", 7.21, -7.25, 3.62], ["Zn", 12.56, -1.84, 3.69], ["Zn", 3.56, -3.6, 0.04], ["Zn", 5.4, -1.77, 0.05], ["Zn", 7.17, 0.06, 0.02], ["Zn", 9.05, 0.02, 1.82], ["Zn", 3.56, -7.22, 3.6], ["Zn", 5.42, -7.23, 5.5]]}, "run_times": ["relaxations with the learned potential PET-MAD, and not DFT, 4 runs (208 atoms): 20 to 42 s each on 4 vCPUs (AMD EPYC, Intel Xeon).", "PBEsol relaxation, in VASP, 4 runs (208 atoms): 903 to 2,070 s each on 32 vCPUs (AMD EPYC, Intel Xeon).", "r²SCAN single point with optical matrix elements, in VASP, 6 runs (208 atoms): 2,275 to 6,165 s each on 32 vCPUs (AMD EPYC, Intel Xeon).", "PBEsol single point with optical matrix elements, in VASP, 6 runs (208 atoms): 2,152 to 3,851 s each on 32 vCPUs (AMD EPYC, Intel Xeon).", "LDA single point with optical matrix elements, in VASP, 6 runs (208 atoms): 2,284 to 3,924 s each on 32 vCPUs (AMD EPYC, Intel Xeon)."]}